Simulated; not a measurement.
{"formula": "AlCr2Se4", "space_group": "Fd-3m", "property": "optical response and colour of a metal", "method": {"name": "r²SCAN", "program": "dft", "known_error": "In our tests on 21 metals, its reflectance near 633 nm missed the measured one by 4 percentage points in the median, but by 19 to 28 in copper, TiN and AuAl₂, and in an earlier test by 38 in VN."}, "notes": ["The spectrum is that of independent particles, without local fields or spin–orbit coupling. The free electrons' damping isn't calculated, but taken as 0.1 eV. The transitions between bands are smeared by 0.1 eV, and their lifetimes, which would smooth peaks and dips, are left out.", "A reflectance is a flat surface's at normal incidence, and the colour is that of its mirror reflection in daylight. They and ε are means over polarisations. The film is free-standing and has that mean ε, and the sunlight is AM1.5G. The sphere is far smaller than the wavelength, and a value for a range is a mean over photon energy. The dip is the lowest clear local minimum from 390 to 750 nm, and its place is only rough.", "These are the figures of the magnetic order that is given, and can change much with that order. The plasma energy and colour can be far off if the moments are false.", "The lowest plasmon is taken as the first energy at which ε₁ rises through zero with an ε₂ under 2, or under 5 if that zero is sharp. The strongest peak of energy loss can lie far higher.", "The remaining notes are on the crystal's structure and ground state.", "Without a U, r²SCAN can turn an insulating sulfide or selenide with moments into a metal, as r²SCAN did GaV₄S₈ in our tests, though most such metals had no gap in HSE06 either.", "r²SCAN can give a metal moments that are too large, or that the real one lacks, and can choose the wrong order."], "structure": {"origin_choice": 2, "cell": {"a": 10.616}, "sites": [["Al", "8a", 0.125, 0.125, 0.125], ["Cr", "16d", 0.5, 0.5, 0.5], ["Se", "32e", 0.257, 0.257, 0.257]], "relaxed_in": "r²SCAN", "starting_structure": "a calculated one from the Alexandria database"}, "values": {"unscreened_plasma_energy_of_free_electrons_eV": 2.21, "lowest_plasmon_eV": 1.16, "interband_onset_eV": null, "width_of_clear_window_above_plasmon_eV": 0.26, "reflectance_percent": {"450 nm": 22, "550 nm": 28, "633 nm": 25, "650 nm": 25}, "permittivity_at_633_nm": {"ε1": 7.5, "ε2": 3.8}, "dip_in_reflectance": {"wavelength_nm": 480, "reflectance_percent": 21}, "interband_ε2": {"0.5 eV": 24, "0.75 eV": 9.0, "1 eV": 2.2, "1.25 eV": 0.4, "1.5 eV": 1.9, "2 eV": 3.9, "3 eV": 3.4, "5 eV": 9.0}, "colour_CIELAB": {"L*": 59, "a*": -7, "b*": 8, "C*": 11}, "sunlight_absorbed_by_an_opaque_piece_percent": 70, "daylight_through_a_10_nm_film_percent": 57, "absorption_of_a_small_sphere_in_water_um2_per_um3": {"400 to 700 nm": 8.8, "700 to 1350 nm": 11}, "mean_interband_ε2_from_800_to_2500_nm": 5.6}, "ground_state": {"method": "r²SCAN", "program": "dft", "energy_above_hull_meV_per_atom": 32, "magnetic_order": "ferromagnetic"}, "notes_on_the_results": {"notes": ["With the transitions between bands, the lowest plasmon lies at 1.16 eV, where the mean ε₁ rises through zero and ε₂, with the free electrons' part, is 1.1.", "Up to 8 eV, the mean ε₂ of the transitions between bands has local peaks of 6.7 at 2.4 eV, 8.6 at 3.6 eV and 9.0 at 4.9 eV. It is already over 1 at 0.3 eV, the lowest energy that is looked at, so no onset is given. But it falls under 1 higher up. Counting only energies below 5 eV, it stays there longest from 1.14 eV, and that stretch ends at 1.41 eV. It stays under 1 from the plasmon up to 1.41 eV, which is a clear window of 0.26 eV.", "Between 0.5 and 5 eV, a small sphere of it in water absorbs with its most prominent peak at 1.03 eV, where its cross-section for each volume is 46 μm² per μm³ and ε is −3.1 + 2.3i. The sphere's plasmon needs ε₁ near −3.5 and a small ε₂."]}, "run_times": {"this_property": ["r²SCAN single point with independent-particle optics (14 atoms, 7×7×7 k-mesh, 105 empty bands, k·p interpolation between the k-points, spin-polarised): 11 min on 16 vCPUs (AMD EPYC)."]}}